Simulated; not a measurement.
{"formula": "LaBiSb", "space_group": "Cmce", "property": "electric field gradients and quadrupole couplings", "method": {"name": "r²SCAN+rVV10", "program": "dft", "known_error": "In our tests on 74 crystals, 83 quadrupole couplings of various elements lay typically 10% from the measured ones, and within 25% four times in five, though small ones can be far off."}, "notes": ["The gradients are for atoms at rest. Vzz is the tensor's principal value of largest size. A coupling is the size of eQVzz/h, for the isotope's tabulated quadrupole moment Q (Stone, IAEA, INDC(NDS)-0833, 2021, and for Bi arXiv:2503.19488). The gradients are calculated with harder PAW data than usual, which can change the gradients at elements other than Bi by about a tenth.", "Spin–orbit coupling is left out, which can move the gradients at and beside Bi and Sb. In our tests it moved some heavy elements' by next to nothing, and Bi's in Bi₂Se₃ by over half."], "caution": "Some of these results are doubtful; see the notes after them.", "structure": {"cell": {"a": 6.438, "b": 6.342, "c": 18.781}, "sites": [["La", "8f", 0, 0.135, 0.1054], ["Bi", "8e", 0.25, 0.3655, 0.25], ["Sb", "8f", 0, 0.1273, 0.4373]], "relaxed_in": "r²SCAN+rVV10", "starting_structure": "a calculated one, made by putting other elements into a structure from the Materials Project or the Crystallography Open Database and relaxing it with the learned potential PET-OMat"}, "values": {"sites": {"La": {"Vzz_1e21_V_per_m2": 4.99, "asymmetry": 0.55, "isotope": "139La", "quadrupole_coupling_size_MHz": 24.8, "highest_NQR_line_MHz": 5.15}, "Bi": {"Vzz_1e21_V_per_m2": -91.3, "asymmetry": 0.01, "Vzz_axis": "along c", "isotope": "209Bi", "quadrupole_coupling_size_MHz": 932, "highest_NQR_line_MHz": 155}, "Sb": {"Vzz_1e21_V_per_m2": 40.5, "asymmetry": 0.01, "isotope": "121Sb", "quadrupole_coupling_size_MHz": 532, "highest_NQR_line_MHz": 160}}}, "ground_state": {"method": "r²SCAN+rVV10", "program": "dft", "energy_above_hull_meV_per_atom": 27, "magnetic_order": "none"}, "notes_on_the_results": {"notes": ["Among the atoms of Bi, Vzz lies along 2 different directions.", "By Löwdin's projections, Bi's p orbital along the axis of Vzz holds 1.37 electrons, and the two across it 0.97 each on average. These counts move charge from anions to cations, so they compare only between sites with like neighbours, and to about 0.03 electron. In our tests such counts followed large changes of a gradient, but not always those of about 10%.", "At La and Sb, a coarser mesh of k-points may change the gradient by up to a quarter, or by 0.04 × 10²¹ V/m² where it is small."]}, "run_times": {"this_property": ["r²SCAN+rVV10 single point with electric field gradients, 2 runs (12 atoms, 800 eV cutoff): 43 s (256 k-points) and 79 s (484 k-points) on 16 vCPUs (AMD EPYC).", "r²SCAN+rVV10 single point (12 atoms, 256 k-points): 22 s on 16 vCPUs (AMD EPYC).", "Together these used 38 vCPU-minutes."]}}